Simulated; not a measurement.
{"formula": "Rb2MoI2Cl4", "space_group": "I4/mmm", "property": "effective masses", "method": {"name": "r²SCAN+U+rVV10 without spin–orbit coupling or phonons, as the bare bands' conductivity masses, averaged over each edge's carriers at 300 K", "program": "The DFT code and BoltzTraP2 26.3.1"}, "notes": ["A carrier's mass is the harmonic mean over directions.", "The distance to the next band is the least at one k-point, among the states within 0.1 eV of the edge.", "Spin–orbit coupling on its heavy atoms can change the masses markedly.", "Spin–orbit coupling splits a degenerate valence top, and can make the holes' density-of-states mass lighter.", "The moments are held in their order, which a real crystal may have lost at 300 K. Another order, even of nearly the same energy, can halve or double a heavy mass.", "Values are capped at 50 mₑ. A heavier mass is only rough, and the interpolation's noise can make it far too light.", "These masses can depend strongly on the U, and with the same U two codes differed by a quarter in one of our tests. Real carriers in such a crystal may hop as small polarons, which are left out.", "The remaining notes are on the crystal's structure and ground state.", "r²SCAN+U+rVV10 can choose the wrong magnetic order, or give one to a crystal that really has none."], "caution": "Some of these results are doubtful; see the notes after them.", "structure": {"cell": {"a": 7.385, "c": 10.691}, "sites": [["Rb", "4d", 0, 0.5, 0.25], ["Mo", "2a", 0, 0, 0], ["I", "4e", 0, 0, 0.2622], ["Cl", "8h", 0.2282, 0.2282, 0]], "relaxed_in": "r²SCAN+U+rVV10 (U = 2.7 eV on Mo)", "starting_structure": "a calculated one, made by putting other elements into a structure from the Materials Project or the Crystallography Open Database and relaxing it with the learned potential PET-OMat"}, "values": {"electron_mass_mₑ": 3.1, "electron_masses_by_direction_mₑ": {"in the ab plane": 2.0, "along c": "over 50"}, "electron_density_of_states_mass_mₑ": 3.7, "effective_density_of_conduction_states_at_300_K_per_cm3": 1.8e+20, "distance_to_the_next_conduction_band_of_its_spin_eV": 1.12, "hole_mass_mₑ": 2.2, "hole_masses_by_direction_mₑ": {"in the ab plane": 3.4, "along c": 1.3}, "hole_density_of_states_mass_mₑ": 3.8, "effective_density_of_valence_states_at_300_K_per_cm3": 1.9e+20, "distance_to_the_next_valence_band_of_its_spin_eV": 0.0}, "ground_state": {"method": "r²SCAN+U+rVV10", "program": "dft", "energy_above_hull_meV_per_atom": 84, "magnetic_order": "antiferromagnetic"}, "notes_on_the_results": {"notes": ["Electrons: 2.04 mₑ in the ab plane and over 71000 along c, with a harmonic mean of 3.07. Their density-of-states mass, with all bands and valleys, is 3.75 mₑ. At the edge's own wavevector, the next band of its spin lies 1.12 eV higher. Among the states within 0.1 eV of the edge, that vertical distance is no smaller.", "Two bands of one spin meet at the valence top, to within 5 meV.", "The magnetic cell is twice as large as the crystal's primitive cell. That folds the bands, so the next band can be the same one, brought from another wavevector.", "The remaining notes are on the crystal's structure and ground state.", "The crystal's relaxation began in space group Fmmm with 9 atoms in the primitive cell, and ended within 0.03 Å of the higher symmetry of space group I4/mmm.", "The gap in r²SCAN+U+rVV10 may be too narrow, but a U on Mo or W can also open a gap in a crystal that is really a metal."], "on_the_method": {"known_error": "We have no test on magnets or on bands as narrow as its electrons', whose masses depend strongly on the functional and the U, and whose real carriers often hop as small polarons."}}, "run_times": {"this_property": ["r²SCAN+U+rVV10 single point with band energies, 6 runs (18 atoms, 64 k-points, spin-polarised): from 38 s (bands at 247 k-points) to 2.0 min (bands at 320 k-points) on 16 vCPUs, summing to 6.3 min.", "BoltzTraP2, band interpolation and Boltzmann transport (18 atoms, 18 bands, 411 irreducible k-points): 8 s on 4 vCPUs (Intel Xeon).", "Together these used 1.7 vCPU-hours."]}}